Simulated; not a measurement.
{"formula": "TiRh3", "space_group": "Pm-3m", "property": "sound speeds, the Debye temperature, and rough estimates of the thermal conductivity", "method": {"name": "Christoffel's equation for sound, starting from the crystal as relaxed in BEEF-vdW", "program": "VASP 6.6.1", "run_in": "BEEF-vdW", "by_quantity": ["Debye temperature, longitudinal speed of sound, transverse speed of sound: BEEF-vdW, from the elastic constants"], "in_general": "The elastic constants, from strained cells in the ground state's own method, give the speeds and the Debye temperature. Cahill's model gives the conductivity of a glass, and Slack's formula a rough one for the crystal, with no scattering calculated and the anharmonicity guessed from Poisson's ratio. In our test on 51 measured crystals, with r²SCAN's elastic constants, Slack's was typically off by a factor of 2.6, either way. The ground state's own program gives the stresses. Our own scripts fit the elastic constants to them, and apply the published formulas."}, "structure": {"cell": {"a": 3.866}, "sites": [["Ti", "1a", 0, 0, 0], ["Rh", "3c", 0, 0.5, 0.5]], "relaxed_in": "BEEF-vdW", "starting_structure": "a measured one from the Crystallography Open Database"}, "values": {"longitudinal_sound_speed_of_a_polycrystal_in_km/s": 6.11, "shear_sound_speed_of_a_polycrystal_in_km/s": 3.48, "Debye_mean_of_the_sound_speeds_in_km/s": 3.83, "highest_sound_speed_in_any_direction_in_km/s": 6.49, "lowest_sound_speed_in_any_direction_in_km/s": 2.86, "acoustic_impedance_of_a_polycrystal_in_MRayl": 62.6, "Debye_temperature_from_the_elastic_constants_in_K": 469, "least_lattice_thermal_conductivity_at_300_K_by_Cahill's_model_in_W/(m_K)": 1.05, "lattice_thermal_conductivity_at_300_K_by_Slack's_formula_in_W/(m_K)": null}, "notes_on_the_results": {"notes": ["Sound, from the elastic constants by VASP's BEEF-vdW: in a polycrystal 6.11 km/s lengthwise and 3.48 in shear, from a bulk modulus of 217 GPa, a shear modulus of 124 GPa and a density of 10.25 g/cm³. Its acoustic impedance is 62.6 MRayl.", "The three waves' speeds in km/s are 5.67, 3.96 and 3.96 along a. Over all directions they range from 2.86 to 6.49.", "Debye temperature: 469 K, from a mean speed of 3.83 km/s, which is over the single crystal's directions and weights the slowest waves most.", "Cahill's model gives 1.05 W/(m K) at 300 K for the conductivity that its lattice would have as a glass, which is roughly the least that it could have.", "In BEEF-vdW it is a metal, whose electrons carry and scatter heat, so Slack's estimate is left out."]}, "run_times": {"this_calculation": ["The learned potential PET-OMat, finite-difference Hessian to precondition DFT's relaxation, 2 runs (4 atoms): 1 s each on 4 vCPUs (Intel Xeon).", "VASP, BEEF-vdW relaxation in a fixed cell for the elastic constants, 2 runs (4 atoms, 19×19×19 k-mesh, 1 step): 5.6 min each on 16 vCPUs.", "Together these used 3.0 vCPU-hours."]}}